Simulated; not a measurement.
{"formula": "Sc4W2Ge3C3", "space_group": "C2/c", "property": "Bader charges", "method": {"name": "r²SCAN, with Bader's analysis of the density", "program": "our DFT code", "known_error": "In our tests on over 100 crystals, our DFT code's and VASP's mean charges of an element differed by 0.01 e in the median, and by about 0.3 e at most, in perchlorates, where our DFT code's match a calculation with all the electrons."}, "notes": ["A Bader charge is not an oxidation state: in a salt it's usually smaller, and in an alloy it also counts how the atoms share the space.", "Our own script averages the atoms' charges, and gives any maximum of the density on a bond between two like atoms of a non-metal or metalloid to those atoms.", "Electrons between the atoms, as in an electride, count as an atom's unless the density has a maximum there.", "The values leave out spin–orbit coupling."], "values": {"mean_charges_e": {"Sc": 1.61, "W": 1.04, "Ge": -0.95, "C": -1.89}, "mean_basin_volumes_Å3": {"Sc": 10.2, "W": 15.0, "Ge": 22.8, "C": 13.3}}, "structure": {"cell": {"a": 9.682, "b": 5.627, "c": 13.55, "beta": 103.79}, "sites": [["Sc", "8f", 0.1152, 0.0743, 0.0973], ["Sc", "8f", 0.2128, 0.0897, 0.4024], ["W", "8f", 0.0638, 0.4114, 0.9218], ["Ge", "4e", 0, 0.8572, 0.25], ["Ge", "8f", 0.1393, 0.4485, 0.2485], ["C", "4c", 0.25, 0.25, 0], ["C", "8f", 0.0791, 0.2619, 0.4998]], "relaxed_in": "r²SCAN", "starting_structure": "a calculated one from the Open Quantum Materials Database"}, "ground_state": {"method": "r²SCAN", "program": "our DFT code", "energy_above_hull_meV_per_atom": 0, "magnetic_order": "none"}, "run_times": {"this_property": ["Our DFT code, r²SCAN single point with Bader charges (24 atoms, 300 k-points): 33 s on 16 vCPUs (AMD EPYC)."]}}